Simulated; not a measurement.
{"formula": "Y2CoPdO6", "space_group": "P2_1/c", "property": "phonon spectrum", "method": {"name": "harmonic phonons by finite displacements in r²SCAN+U", "program": "The DFT code for the forces and phonopy 4.13 for the interpolation, with our own scripts for the force constants and sums", "known_error": "In our tests of r²SCAN on magnetic insulators, mostly with a U, the highest optical frequency at Γ, without any longitudinal shift, was typically 1% from the measured one and at worst 35% (17 crystals), and the entropy, which lacks the spins' part, up to 22% too low (4)."}, "notes": ["The force constants are from frozen waves at 8 distinct wavevectors, on a superlattice that is at least 10 Å across.", "Its magnetic state has less symmetry than its space group, as has any distortion that comes with it, which can split modes, and where it makes two kinds of one named point, the softer is listed.", "The LO–TO splitting is from Born charges and ε∞ found by perturbation theory with PBEsol+U, on the crystal as relaxed in PBEsol+U, with a U of 3.32 eV on Co, so the longitudinal modes and the highest frequency are less sure than the rest.", "The optical frequencies at Γ are without the shift of the longitudinal modes.", "The sums over the modes are given whether or not the crystal survives to each temperature, and leave out anharmonicity, thermal expansion and the spins' part.", "An instability between the calculated wavevectors could be missed, as could a weak one to a uniform strain.", "The Debye temperature is that of a Debye spectrum with the same mean frequency, and can lie far from the usual one, which rests on the sound waves.", "The dispersion's lines are in the reciprocal axes of the conventional cell, and run from Γ up to the wave that doubles the primitive cell. A point with * is interpolated, which is least sure for the lowest branches, and can make a real mode imaginary. At ζ = 0 the longitudinal modes have their shift for that direction.", "Wavevectors q are in the reciprocal axes of the conventional cell.", "The remaining notes are on the crystal's structure and ground state.", "In our tests on oxides, the gap in r²SCAN with a U missed measured ones by 0.5 eV on average, and was about as often too wide as too narrow.", "r²SCAN+U can choose the wrong magnetic order, or give one to a crystal that really has none."], "values": {"has_imaginary_modes": false, "highest_frequency_cm-1": 630, "optical_frequencies_at_gamma_cm-1": [88, 131, 134, 141, 144, 147, 154, 157, 162, 174, 175, 182, 182, 209, 218, 230, 240, 246, 250, 261, 263, 267, 277, 280, 287, 308, 310, 318, 324, 326, 327, 395, 397, 406, 407, 432, 435, 449, 452, 454, 477, 477, 497, 501, 522, 523, 539, 539, 542, 549, 557, 566, 566, 568, 570, 577, 591], "highest_longitudinal_frequency_at_gamma_cm-1": 621, "frequencies_at_zone_boundary_cm-1": {"q = (0, 0, 1/2)": [66, 66, 82, 82, 112, 112, 141, 141, 146, 146, 167, 167, 181, 181, 188, 188, 221, 221, 226, 226, 242, 242, 260, 260, 272, 272, 288, 288, 307, 307, 322, 322, 360, 361, 374, 374, 402, 402, 432, 432, 452, 452, 474, 474, 492, 492, 509, 509, 534, 534, 547, 547, 549, 549, 563, 563, 579, 579, 612, 612], "q = (1/2, 0, 1/2)": [83, 83, 102, 102, 116, 116, 127, 127, 152, 152, 166, 166, 183, 183, 190, 191, 200, 200, 222, 222, 231, 231, 251, 251, 269, 269, 288, 288, 300, 300, 318, 319, 361, 361, 390, 390, 412, 412, 421, 421, 448, 448, 464, 464, 484, 484, 506, 506, 532, 532, 542, 542, 566, 566, 573, 574, 583, 583, 613, 614], "q = (0, 1/2, 1/2)": [87, 87, 89, 89, 111, 111, 127, 127, 161, 161, 170, 170, 196, 196, 202, 202, 212, 212, 220, 220, 227, 227, 234, 234, 248, 248, 268, 268, 314, 314, 352, 352, 353, 353, 372, 372, 418, 418, 427, 427, 453, 453, 456, 456, 503, 503, 510, 510, 527, 527, 538, 538, 547, 547, 563, 563, 581, 581, 630, 630], "q = (0, 1/2, 0)": [89, 89, 98, 98, 129, 129, 140, 140, 144, 144, 159, 159, 174, 174, 197, 197, 204, 204, 218, 218, 232, 232, 235, 235, 266, 266, 286, 286, 307, 307, 329, 329, 346, 346, 397, 397, 403, 403, 432, 432, 454, 454, 458, 458, 503, 503, 511, 511, 531, 531, 545, 545, 550, 550, 570, 570, 582, 582, 616, 616], "q = (1/2, 1/2, 1/2)": [101, 101, 105, 105, 118, 118, 128, 128, 148, 148, 155, 155, 184, 184, 190, 190, 200, 200, 211, 211, 226, 226, 235, 235, 250, 250, 286, 286, 326, 326, 330, 330, 366, 366, 389, 389, 406, 406, 429, 429, 446, 446, 476, 476, 488, 488, 496, 496, 535, 535, 556, 556, 566, 566, 571, 571, 574, 574, 596, 596], "q = (1/2, 1/2, 0)": [101, 101, 107, 107, 114, 114, 125, 125, 157, 157, 161, 161, 177, 177, 186, 186, 203, 203, 213, 213, 227, 227, 243, 243, 252, 252, 268, 268, 332, 332, 345, 345, 359, 359, 382, 382, 402, 402, 416, 416, 453, 453, 472, 472, 481, 481, 502, 502, 530, 530, 550, 550, 561, 561, 581, 581, 587, 587, 596, 596], "q = (1/2, 0, 0)": [102, 105, 109, 109, 118, 124, 128, 129, 142, 144, 145, 146, 196, 196, 197, 205, 206, 211, 212, 221, 227, 231, 234, 235, 249, 270, 282, 290, 290, 317, 322, 338, 350, 365, 381, 387, 402, 412, 424, 425, 441, 460, 465, 471, 480, 489, 504, 519, 523, 528, 544, 547, 552, 555, 567, 568, 581, 582, 621, 627]}, "dispersion_cm-1": {"(ζ, 0, 0)": {"ζ = 0": [0, 0, 0, 88, 131, 134, 141, 143, 148, 154, 157, 162, 174, 175, 182, 207, 209, 218, 230, 245, 250, 261, 263, 263, 267, 277, 280, 290, 310, 315, 319, 324, 326, 327, 395, 397, 406, 407, 432, 435, 449, 452, 454, 477, 497, 501, 512, 522, 523, 539, 539, 542, 549, 557, 565, 569, 569, 571, 592, 616], "ζ = 1/4*": [66, 66, 92, 112, 116, 117, 126, 142, 145, 146, 154, 171, 180, 184, 189, 191, 203, 214, 221, 233, 234, 239, 252, 259, 263, 277, 282, 290, 304, 308, 318, 327, 348, 350, 382, 395, 403, 404, 428, 434, 449, 460, 460, 462, 484, 506, 509, 513, 523, 531, 543, 549, 550, 561, 563, 574, 575, 576, 604, 622], "ζ = 1/2": [102, 105, 109, 109, 118, 124, 128, 129, 142, 144, 145, 146, 196, 196, 197, 205, 206, 211, 212, 221, 227, 231, 234, 235, 249, 270, 282, 290, 290, 317, 322, 338, 350, 365, 381, 387, 402, 412, 424, 425, 441, 460, 465, 471, 480, 489, 504, 519, 523, 528, 544, 547, 552, 555, 567, 568, 581, 582, 621, 627]}, "(0, ζ, 0)": {"ζ = 0": [0, 0, 0, 88, 131, 135, 141, 143, 147, 154, 157, 162, 174, 175, 182, 183, 218, 219, 234, 240, 246, 251, 261, 267, 275, 277, 282, 287, 308, 310, 318, 326, 327, 329, 397, 406, 407, 412, 435, 435, 449, 452, 454, 477, 482, 501, 506, 522, 523, 539, 539, 542, 557, 565, 566, 569, 571, 577, 583, 621], "ζ = 1/4*": [48, 55, 92, 95, 124, 126, 137, 139, 147, 150, 162, 167, 169, 179, 185, 193, 201, 207, 230, 232, 241, 242, 249, 258, 260, 277, 281, 298, 301, 303, 327, 330, 335, 338, 398, 400, 405, 406, 425, 445, 446, 453, 462, 470, 482, 506, 510, 518, 527, 533, 539, 546, 550, 555, 567, 573, 575, 586, 596, 620], "ζ = 1/2": [89, 89, 98, 98, 129, 129, 140, 140, 144, 144, 159, 159, 174, 174, 197, 197, 204, 204, 218, 218, 232, 232, 235, 235, 266, 266, 286, 286, 307, 307, 329, 329, 346, 346, 397, 397, 403, 403, 432, 432, 454, 454, 458, 458, 503, 503, 511, 511, 531, 531, 545, 545, 550, 550, 570, 570, 582, 582, 616, 616]}, "(0, 0, ζ)": {"ζ = 0": [0, 0, 0, 88, 131, 134, 141, 143, 152, 154, 157, 162, 174, 181, 182, 204, 209, 218, 230, 241, 250, 259, 261, 263, 267, 277, 280, 299, 310, 310, 321, 324, 326, 327, 395, 397, 406, 408, 432, 435, 449, 452, 464, 477, 488, 497, 501, 523, 523, 539, 539, 542, 549, 557, 565, 569, 569, 571, 592, 620], "ζ = 1/4*": [33, 42, 67, 88, 118, 119, 130, 146, 153, 157, 163, 167, 173, 178, 191, 202, 207, 219, 225, 237, 247, 250, 260, 263, 271, 274, 276, 300, 310, 315, 316, 317, 342, 343, 388, 389, 403, 406, 432, 433, 451, 452, 468, 478, 491, 494, 503, 516, 529, 537, 541, 544, 549, 555, 563, 567, 574, 574, 601, 618], "ζ = 1/2": [66, 66, 82, 82, 112, 112, 141, 141, 146, 146, 167, 167, 181, 181, 188, 188, 221, 221, 226, 226, 242, 242, 260, 260, 272, 272, 288, 288, 307, 307, 322, 322, 360, 361, 374, 374, 402, 402, 432, 432, 452, 452, 474, 474, 492, 492, 509, 509, 534, 534, 547, 547, 549, 549, 563, 563, 579, 579, 612, 612]}}, "density_of_states": {"bin_width_cm-1": 40, "percent_of_modes": [0, 1, 7, 9, 9, 10, 8, 4, 7, 4, 6, 7, 7, 9, 8, 3]}, "mean_frequency_cm-1": 336, "mean_frequency_by_element_cm-1": {"Y": 177, "Co": 226, "Pd": 262, "O": 420}, "debye_temperature_of_the_mean_frequency_K": 645, "widest_gap_cm-1": 0, "zero_point_energy_meV_per_atom": 62.6, "vibrational_free_energy_meV_per_atom": {"50 K": 62, "100 K": 61, "200 K": 52, "298 K": 36, "600 K": -51, "1000 K": -222}, "vibrational_entropy_J_per_K_mol_atoms": {"50 K": 1.0, "100 K": 4.3, "200 K": 12.4, "298 K": 19.5, "600 K": 34.8, "1000 K": 47.0}, "isochoric_heat_capacity_J_per_K_mol_atoms": {"50 K": 2.5, "100 K": 7.8, "200 K": 15.7, "298 K": 19.6, "600 K": 23.4, "1000 K": 24.4}, "isochoric_specific_heat_at_298_K_J_per_g_K": 0.447, "mean_on_site_force_constant_N_per_m": {"Y": 203, "Co": 202, "Pd": 574, "O": 184}, "rms_displacement_along_one_axis_at_298_K_Å": {"Y": 0.07, "Co": 0.066, "Pd": 0.054, "O": 0.079}, "rms_displacement_along_one_axis_at_0_K_Å": {"Y": 0.036, "Co": 0.038, "Pd": 0.029, "O": 0.055}, "rms_displacement_by_axis_at_298_K_Å": {"Y": {"a": 0.071, "b": 0.063, "c": 0.074}, "Co": {"a": 0.068, "b": 0.066, "c": 0.064}, "Pd": {"a": 0.055, "b": 0.053, "c": 0.055}, "O": {"a": 0.079, "b": 0.076, "c": 0.082}}}, "structure": {"cell": {"a": 5.271, "b": 5.704, "c": 9.243, "beta": 124.73}, "sites": [["Y", "4e", 0.2263, 0.0761, 0.7499], ["Co", "2a", 0, 0, 0], ["Pd", "2d", 0.5, 0, 0.5], ["O", "4e", 0.1296, 0.1893, 0.4418], ["O", "4e", 0.2563, 0.6976, 0.4392], ["O", "4e", 0.3711, 0.0459, 0.251]], "relaxed_in": "r²SCAN+U (U = 2.3 eV on Co)", "starting_structure": "a calculated one from the Alexandria database"}, "ground_state": {"method": "r²SCAN+U", "program": "dft", "energy_above_hull_meV_per_atom": 21, "magnetic_order": "antiferromagnetic"}, "notes_on_the_results": {"notes": ["The zone's boundary is listed only where a wave doubles the cell. The softest mode there has 44% of its kinetic energy on Y, 23% on Pd, 22% on O and 12% on Co, and moves the atoms mostly along a.", "The spectrum has no gap wider than 6 cm⁻¹.", "The forces are those of its calculated antiferromagnetic order at 0 K."]}, "run_times": {"this_property": ["r²SCAN+U single point, 271 runs (spin-polarised): from 54 s (40 atoms, 64 k-points) to 17 min (80 atoms, 32 k-points) on 16 vCPUs, summing to 25 h.", "PBEsol+U single point, 3 runs (40 atoms, spin-polarised): from 22 s (24 k-points) to 75 s (90 k-points) on 16 vCPUs (AMD EPYC), summing to 2.1 min.", "PBEsol+U search for the lowest filling of the orbitals (40 atoms, 8 k-points, spin-polarised, light settings): 3.7 min on 16 vCPUs (AMD EPYC).", "PBEsol+U relaxation (40 atoms, 24 k-points, spin-polarised, 7 steps): 72 s on 16 vCPUs (Intel Xeon).", "PBEsol+U single point with band energies, 2 runs (40 atoms, 90 k-points, spin-polarised): 77 s (bands at 29 k-points) and 1.7 min (bands at 73 k-points) on 16 vCPUs (AMD EPYC).", "PBEsol+U DFPT permittivity and Born charges with their ground state (40 atoms, 48 k-points, 192-point k-mesh for the field's response in a reduced basis, spin-polarised): 13 min on 32 vCPUs (Intel Xeon).", "phonopy, phonon spectrum and thermal properties from given force constants (20 atoms): 4 s on 4 vCPUs (AMD EPYC).", "phonopy, phonon density of states from given force constants (20 atoms): 2 s on 4 vCPUs (AMD EPYC).", "phonopy, phonon dispersion from given force constants (20 atoms): 1 s on 4 vCPUs (AMD EPYC).", "Together these used 405 vCPU-hours."]}}